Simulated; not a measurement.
{"material": "amorphous SiO₂/largely crystalline HfO₂ with an oxide layer of 50% Ca and 50% Mg", "family": "dipole layers between amorphous silica and largely crystalline hafnia", "design": {"dopant": "Mg", "codopant": "Ca", "share": 50}, "added_cations_1e14_per_cm2": {"Ca": 3.63, "Mg": 3.63}, "method": "Learned potentials made this structure. NEP89 quenched the two films, and PET-MAD relaxed them, and then, with every mass set to 25 u, melted the middle of the stack at 5000 K, held it at 3200 K for 4.5 ps, cooled it to 1400 K in 9 ps and then to 100 K, and relaxed it. r²SCAN at 500 eV (PAW, Γ point, dipole correction) then relaxed it for up to 12 steps, towards 0.12 eV/Å. Atoms tagged 0 stayed where the potentials put them, and those tagged 2 moved as one body. The undoped stacks' and crystalline oxides' values were calculated beforehand in the DFT code, with the same PAW files. A threshold shift is the vacuum step of a blank, which is the same stack with a layer of HfO₂, less this stack's.", "check_against_measurements": "This method missed its check: for six elements, differences between mean shifts were 0.32 V off, where 0.25 was allowed and predicting no change gives 0.44. That supports a large change's direction, and not its size. The other quantities are unchecked. No measured shift was compared for Ca.", "limits": "There is no silicon channel, gate metal or fixed charge, and the layer was put at the interface by hand. The potentials have no explicit long-range electrostatics. PET-MAD's energies favour large dipoles more than r²SCAN's do, so it probably exaggerates differences between layers. The slab's free faces can set its gap. The melt's height is fixed by an assumed volume for each oxide, which the added thickness mostly repeats.", "note": "This is one small glass. Its step scatters from glass to glass by 0.6 to 1.2 V, depending on the layer, so only the mean of many is a prediction. A state's shares are as the DFT code divides it among the atoms, and another division would give other shares.", "zero_of_the_shifts": "The blank only adds HfO₂ to HfO₂, which should shift nothing, yet its vacuum step lies 0.26 ± 0.05 V from that of the stack with no layer, for an unknown cause. So the zero of these shifts is unsure by about that much, and those from the blank were mostly more negative than the measured ones.", "threshold_shift_of_all_cells_V": {"mean": -0.598, "standard_error": 0.076, "cells": 128, "mean_from_the_stack_with_no_layer": -0.333}, "r2SCAN": {"vacuum_step_hafnia_less_silica_eV": -1.144, "slab_gap_eV": 4.042, "highest_filled_state_shares": {"O": 0.95, "Si": 0.02, "Hf": 0.01, "Ca": 0.01, "Mg": 0.01}, "lowest_empty_state_shares": {"O": 0.39, "Si": 0.0, "Hf": 0.61, "Ca": 0.0, "Mg": 0.0}, "threshold_shift_V": -0.284, "largest_force_left_eV_per_angstrom": 0.1, "dopants": {"Ca": {"effective_coordination_number": 5.01, "oxygen_bond_angstrom": 2.319, "share_of_its_oxygens_on_Si": 0.53, "share_of_its_oxygens_on_Hf": 0.58}, "Mg": {"effective_coordination_number": 4.27, "oxygen_bond_angstrom": 2.061, "share_of_its_oxygens_on_Si": 0.81, "share_of_its_oxygens_on_Hf": 0.31}}, "Si_O_Si_bridges": 38, "oxygens_on_one_Si": 20, "O_O_bonds": 0}, "structure_from_the_learned_potentials": {"cell_angstrom": [10.5, 10.5, 28.0], "elements": "O Si Si Si O O O Si O O O Si Si O Si O Si Si Si O Si O O Si O O O Si Si O O O O O Si O O Si O O Si O O O O Si O O Si O O O O Si O Si O O O Si Si O O Si O O O O O O O O O O O O O O O Hf O O O Hf O O O Hf O O Hf O Hf O O O O Hf O O O Hf O O Hf O O Hf Hf Hf O O O Hf O Hf O O O O O Hf Hf Hf Hf O O O Hf Hf O O Hf O O O Hf Hf Hf O Hf O O O Ca Mg O Mg O O Mg O O O Ca Ca Mg O Ca O", "tags": "0011110000011011100100011010011000111010011111001101010011111000110111101221211111121212122121112112222112212112212122121212211112221222112122211111111111111111", "positions_angstrom": [[3.377, 3.662, 5.718], [4.443, 4.417, 6.702], [7.189, 6.611, 8.853], [4.219, 10.063, 12.356], [10.358, 10.267, 13.163], [6.859, 4.715, 12.396], [4.053, 10.207, 8.167], [3.452, 9.07, 7.164], [10.32, 10.194, 5.532], [0.429, 7.787, 6.815], [9.6, 4.135, 7.03], [4.429, 7.159, 13.524], [4.817, 0.254, 9.513], [0.727, 4.237, 5.075], [6.826, 2.142, 15.636], [4.293, 1.776, 9.752], [9.626, 7.214, 10.45], [1.226, 7.245, 8.164], [0.24, 4.218, 8.148], [4.737, 6.365, 12.118], [5.361, 7.169, 6.647], [0.87, 9.965, 7.987], [9.397, 2.346, 5.041], [8.988, 9.633, 12.541], [0.971, 1.278, 9.672], [4.699, 8.564, 6.26], [0.388, 2.593, 11.884], [9.644, 3.925, 5.443], [10.428, 0.563, 8.662], [9.5, 5.845, 11.262], [9.064, 0.193, 9.429], [4.219, 6.012, 6.58], [7.773, 5.666, 7.674], [6.551, 6.678, 5.655], [0.931, 2.722, 10.413], [4.794, 4.09, 10.832], [10.336, 3.655, 9.588], [0.819, 9.331, 6.487], [6.048, 3.319, 14.762], [2.749, 7.837, 8.002], [1.814, 3.294, 5.921], [8.177, 9.138, 13.89], [2.665, 10.294, 12.699], [7.898, 2.359, 10.712], [7.651, 0.408, 17.286], [5.783, 5.312, 11.393], [6.019, 4.172, 6.31], [0.948, 5.666, 8.26], [7.806, 0.837, 10.305], [6.441, 0.35, 9.496], [9.992, 1.498, 7.409], [9.568, 8.38, 11.633], [1.41, 1.772, 5.511], [3.889, 3.336, 9.691], [2.364, 9.515, 6.036], [7.235, 5.285, 6.165], [5.273, 6.447, 14.698], [2.375, 3.456, 10.236], [0.553, 7.646, 9.664], [9.633, 3.056, 14.995], [8.977, 0.36, 18.126], [4.112, 3.984, 8.227], [5.928, 7.349, 8.175], [10.37, 1.303, 5.827], [6.514, 5.889, 10.098], [0.105, 7.51, 14.26], [1.483, 3.366, 7.519], [7.895, 10.449, 11.704], [4.344, 9.788, 10.741], [10.419, 6.688, 17.147], [8.428, 7.5, 9.38], [8.346, 4.826, 5.048], [1.579, 9.161, 18.9], [3.39, 5.308, 21.141], [10.389, 0.057, 21.138], [8.791, 1.392, 19.361], [6.888, 7.836, 20.951], [6.763, 3.03, 17.015], [3.042, 7.089, 17.219], [3.44, 8.333, 18.853], [4.785, 6.642, 19.243], [1.472, 1.342, 19.268], [5.342, 9.111, 19.23], [10.39, 3.834, 22.527], [1.788, 6.6, 19.362], [8.638, 2.541, 22.898], [6.725, 5.516, 17.868], [1.639, 1.171, 21.421], [5.572, 1.436, 19.008], [5.138, 7.793, 22.906], [3.39, 3.833, 22.524], [1.012, 9.227, 16.113], [5.141, 1.17, 21.421], [6.519, 8.466, 17.112], [3.022, 2.721, 13.724], [10.242, 1.118, 17.38], [3.388, 2.582, 20.938], [0.05, 7.791, 18.847], [4.794, 4.065, 19.07], [1.643, 4.981, 22.958], [3.389, 0.055, 21.135], [8.639, 6.426, 21.438], [1.638, 2.54, 22.892], [8.351, 1.971, 15.086], [2.35, 3.314, 15.405], [8.64, 10.237, 22.955], [10.39, 5.31, 21.145], [6.637, 7.462, 18.761], [10.388, 9.09, 22.534], [1.632, 0.112, 17.392], [3.647, 10.021, 17.569], [5.139, 2.539, 22.893], [10.382, 2.586, 20.94], [8.846, 5.361, 17.352], [5.14, 4.98, 22.956], [1.541, 7.026, 15.579], [10.38, 7.837, 20.952], [8.637, 7.794, 22.913], [1.7, 3.958, 18.476], [6.888, 2.584, 20.938], [7.862, 5.61, 15.636], [8.639, 1.174, 21.424], [6.62, 3.344, 18.98], [5.142, 6.422, 21.434], [6.891, 3.833, 22.526], [3.948, 4.442, 16.571], [9.364, 9.344, 18.453], [8.752, 3.968, 18.899], [5.744, 10.315, 17.615], [3.389, 9.089, 22.53], [6.891, 5.309, 21.143], [1.64, 10.236, 22.952], [0.026, 2.787, 18.737], [5.138, 10.236, 22.953], [1.637, 7.794, 22.905], [8.641, 4.982, 22.959], [5.928, 5.006, 15.908], [3.254, 5.29, 18.344], [6.89, 9.088, 22.532], [1.528, 5.122, 15.369], [1.64, 6.423, 21.435], [6.89, 0.056, 21.138], [3.387, 7.834, 20.95], [8.645, 6.774, 19.172], [1.337, 8.455, 12.507], [1.35, 1.402, 13.155], [4.902, 8.745, 13.235], [6.386, 10.021, 14.042], [2.855, 7.304, 13.907], [9.312, 4.026, 13.76], [9.961, 9.263, 14.931], [2.501, 1.76, 16.673], [0.565, 2.3, 14.794], [5.932, 0.77, 15.586], [8.762, 6.167, 13.574], [5.078, 2.813, 12.82], [8.906, 3.734, 11.752], [5.305, 0.646, 12.81], [3.469, 2.257, 18.666], [9.788, 3.724, 16.538]]}, "structure_after_r2SCAN": {"cell_angstrom": [10.5, 10.5, 28.0], "elements": "O Si Si Si O O O Si O O O Si Si O Si O Si Si Si O Si O O Si O O O Si Si O O O O O Si O O Si O O Si O O O O Si O O Si O O O O Si O Si O O O Si Si O O Si O O O O O O O O O O O O O O O Hf O O O Hf O O O Hf O O Hf O Hf O O O O Hf O O O Hf O O Hf O O Hf Hf Hf O O O Hf O Hf O O O O O Hf Hf Hf Hf O O O Hf Hf O O Hf O O O Hf Hf Hf O Hf O O O Ca Mg O Mg O O Mg O O O Ca Ca Mg O Ca O", "tags": "0011110000011011100100011010011000111010011111001101010011111000110111101221211111121212122121112112222112212112212122121212211112221222112122211111111111111111", "positions_angstrom": [[3.377, 3.662, 5.718], [4.443, 4.417, 6.702], [7.206, 6.628, 8.834], [4.252, 9.976, 12.325], [10.421, 10.179, 13.115], [6.892, 4.685, 12.361], [4.053, 10.207, 8.167], [3.452, 9.07, 7.164], [10.32, 10.194, 5.532], [0.429, 7.787, 6.815], [9.6, 4.135, 7.03], [4.484, 7.082, 13.452], [4.821, 0.216, 9.517], [0.727, 4.237, 5.075], [6.941, 2.007, 15.493], [4.327, 1.751, 9.776], [9.636, 7.197, 10.396], [1.226, 7.245, 8.164], [0.24, 4.218, 8.148], [4.78, 6.349, 12.021], [5.361, 7.169, 6.647], [0.87, 9.965, 7.987], [9.397, 2.346, 5.041], [9.037, 9.57, 12.516], [1.006, 1.268, 9.637], [4.699, 8.564, 6.26], [0.418, 2.522, 11.847], [9.644, 3.925, 5.443], [10.428, 0.563, 8.662], [9.517, 5.805, 11.158], [9.078, 0.187, 9.442], [4.219, 6.012, 6.58], [7.773, 5.666, 7.674], [6.551, 6.678, 5.655], [0.969, 2.702, 10.389], [4.847, 4.076, 10.777], [10.348, 3.622, 9.581], [0.819, 9.331, 6.487], [6.165, 3.178, 14.614], [2.749, 7.837, 8.002], [1.814, 3.294, 5.921], [8.242, 9.028, 13.846], [2.705, 10.188, 12.694], [7.847, 2.317, 10.714], [7.776, 0.255, 17.099], [5.832, 5.287, 11.348], [6.019, 4.172, 6.31], [0.948, 5.666, 8.26], [7.805, 0.79, 10.317], [6.447, 0.281, 9.518], [9.992, 1.498, 7.409], [9.58, 8.329, 11.591], [1.41, 1.772, 5.511], [3.914, 3.312, 9.679], [2.364, 9.515, 6.036], [7.235, 5.285, 6.165], [5.324, 6.328, 14.597], [2.402, 3.443, 10.218], [0.571, 7.653, 9.652], [9.73, 2.956, 14.855], [9.107, 0.223, 17.934], [4.112, 3.984, 8.227], [5.928, 7.349, 8.175], [10.37, 1.303, 5.827], [6.589, 5.874, 10.08], [0.164, 7.392, 14.146], [1.483, 3.366, 7.519], [7.933, 10.411, 11.718], [4.327, 9.716, 10.705], [10.527, 6.554, 16.978], [8.446, 7.533, 9.329], [8.346, 4.826, 5.048], [1.705, 9.019, 18.727], [3.517, 5.152, 20.956], [10.515, -0.099, 20.953], [8.91, 1.24, 19.176], [7.015, 7.679, 20.766], [6.88, 2.892, 16.867], [3.152, 6.948, 17.044], [3.561, 8.188, 18.675], [4.893, 6.495, 19.052], [1.6, 1.2, 19.083], [5.474, 8.957, 19.066], [10.516, 3.678, 22.342], [1.906, 6.457, 19.181], [8.764, 2.384, 22.713], [6.83, 5.354, 17.718], [1.766, 1.015, 21.236], [5.7, 1.284, 18.847], [5.265, 7.637, 22.721], [3.517, 3.676, 22.339], [1.123, 9.087, 15.979], [5.268, 1.014, 21.236], [6.65, 8.316, 16.95], [3.148, 2.624, 13.548], [10.369, 0.984, 17.197], [3.514, 2.425, 20.752], [0.177, 7.66, 18.673], [4.91, 3.916, 18.914], [1.77, 4.824, 22.773], [3.516, -0.102, 20.95], [8.766, 6.27, 21.253], [1.765, 2.384, 22.706], [8.464, 1.845, 14.933], [2.487, 3.194, 15.236], [8.766, 10.081, 22.77], [10.517, 5.154, 20.96], [6.753, 7.308, 18.586], [10.515, 8.934, 22.348], [1.772, -0.019, 17.227], [3.778, 9.886, 17.409], [5.266, 2.383, 22.708], [10.508, 2.429, 20.755], [8.949, 5.237, 17.202], [5.266, 4.823, 22.771], [1.622, 6.89, 15.452], [10.507, 7.681, 20.767], [8.763, 7.638, 22.728], [1.811, 3.813, 18.299], [7.015, 2.427, 20.753], [7.953, 5.503, 15.499], [8.765, 1.017, 21.238], [6.747, 3.226, 18.827], [5.268, 6.266, 21.249], [7.017, 3.676, 22.341], [4.07, 4.289, 16.418], [9.489, 9.208, 18.272], [8.872, 3.841, 18.755], [5.866, 10.172, 17.472], [3.516, 8.932, 22.345], [7.018, 5.152, 20.958], [1.767, 10.079, 22.767], [0.14, 2.649, 18.56], [5.265, 10.079, 22.768], [1.763, 7.638, 22.72], [8.768, 4.825, 22.774], [6.037, 4.858, 15.749], [3.37, 5.142, 18.18], [7.016, 8.932, 22.347], [1.648, 4.994, 15.215], [1.766, 6.267, 21.25], [7.017, -0.101, 20.953], [3.514, 7.677, 20.764], [8.77, 6.632, 18.996], [1.373, 8.362, 12.419], [1.421, 1.294, 13.06], [4.958, 8.667, 13.19], [6.465, 9.924, 13.922], [2.908, 7.22, 13.795], [9.378, 3.946, 13.647], [10.021, 9.126, 14.88], [2.634, 1.625, 16.486], [0.671, 2.223, 14.665], [6.026, 0.65, 15.454], [8.817, 6.097, 13.47], [5.234, 2.714, 12.655], [8.962, 3.669, 11.67], [5.356, 0.553, 12.723], [3.604, 2.113, 18.481], [9.878, 3.604, 16.396]]}, "run_times": ["melt and quench of 2 cells with the learned potential PET-MAD, 64 runs (160 atoms): 2,110 to 10,808 s each on 4 vCPUs (AMD EPYC, Intel Xeon).", "r²SCAN relaxation, 128 runs (160 atoms): 82 to 822 s each on 16 vCPUs (AMD EPYC, Intel Xeon).", "HSE06 single point, 4 runs (160 atoms): 378 to 899 s each on 16 vCPUs (AMD EPYC, Intel Xeon)."]}